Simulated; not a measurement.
{"formula": "Li5InCl8", "space_group": "F-43m", "property": "spin–orbit splittings at the band edges", "method": {"name": "r²SCAN with spin–orbit coupling", "program": "dft", "known_error": "In our tests on 11 semiconductors with no atom heavier than tellurium, r²SCAN's split-off energies were typically 5% under the measured ones (in Carrier and Wei, arXiv:cond-mat/0403409), while its gaps are usually too narrow, and its spin splittings have had only one test against measurement (Sakano et al., arXiv:1205.3005)."}, "notes": ["The bands, and so the gap, were made self-consistent with spin–orbit coupling, with no atom moved.", "The remaining notes are on the crystal's structure and ground state.", "The gap of a halide in r²SCAN is typically 25 to 35% too narrow, by our tests."], "structure": {"cell": {"a": 10.545}, "sites": [["Li", "4a", 0, 0, 0], ["Li", "16e", 0.6417, 0.6417, 0.6417], ["In", "4c", 0.25, 0.25, 0.25], ["Cl", "16e", 0.3811, 0.3811, 0.3811], ["Cl", "16e", 0.8701, 0.8701, 0.8701]], "relaxed_in": "r²SCAN", "starting_structure": "a calculated one from the Alexandria database"}, "values": {"r²SCAN_gap_without_the_coupling_eV": 3.04, "r²SCAN_gap_with_the_coupling_eV": 3.0, "valence_top_at": "Γ", "conduction_bottom_at": "Γ", "valence_spin_splitting_meV": 0, "conduction_spin_splitting_meV": 0, "conduction_spin_splitting_coefficient_α_eV_Å": "under 0.05"}, "ground_state": {"method": "r²SCAN", "program": "dft", "energy_above_hull_meV_per_atom": 47, "magnetic_order": "none"}, "notes_on_the_results": {"notes": ["Without the coupling, the valence edge at Γ is a threefold level. With it, the second pair of levels there lies under 1 meV lower than the first, and the third 121 meV lower. The closest fit to one threefold level has a split-off energy of 121 meV. That doesn't count as a value, since without the coupling another level lies only 116 meV beyond it, and may be among those pairs.", "Without the coupling, the conduction edge isn't a threefold level that lies clear of the other bands, so it gets no split-off energy.", "Spins at the valence edge: the band's two branches lie within 1 meV of each other. At Γ the level is fourfold, or nearly, so no one linear coefficient describes it.", "Spins at the conduction edge: the band's two branches lie within 1 meV of each other. Near Γ they have no splitting that is linear in k, or one with a coefficient under 0.05 eV Å."]}, "run_times": {"this_property": ["r²SCAN+SOC single point with band energies (14 atoms, 3×3×3 k-mesh, with a search for the band edges over many further k-points): 15 s on 16 vCPUs (Intel Xeon)."]}}